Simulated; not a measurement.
{"material": "amorphous As₅Se₆₈Te₂₇", "nominal_atomic_percent": {"As": 5.0, "Se": 68.0, "Te": 27.0}, "how_its_cells_were_made": "A learned potential (a NEP) cooled 6 melts of about 100 atoms (starting temperature 1200 K) at 0.7 K/ps, under 0.3 GPa, and another, PET-MAD, annealed them. VASP, in r²SCAN+rVV10 without spin, then relaxed each glass's atoms and volume at 0 K. The melts were cooled under a load, which was chosen to bring six trial glasses near their measured densities. So fast a quench leaves more disorder than a real glass has, and the composition may really crystallise or unmix.", "cell": "Number 5 of 6. One cell's values scatter about the glass's.", "atoms_in_the_cell": {"As": 4, "Se": 67, "Te": 27}, "structure": {"method": "A learned potential's quench, last relaxed in r²SCAN+rVV10 by our DFT code.", "cubic_cell_side_angstrom": 14.694, "positions_angstrom": {"As": [[12.62, 0.47, 9.43], [9.31, 2.13, 9.93], [4.38, 3.43, 9.45], [3.87, 5.77, 5.64]], "Se": [[0.68, 9.62, 0.54], [9.72, 14.66, 13.67], [7.58, 8.56, 9.7], [13.78, 2.47, 2.27], [13.2, 13.35, 7.82], [2.07, 8.32, 3.76], [11.97, 3.05, 11.16], [0.67, 7.34, 14.63], [12.49, 13.53, 2.25], [13.55, 10.67, 14.14], [3.55, 9.35, 13.35], [9.97, 2.07, 2.94], [3.74, 12.98, 0.63], [4.25, 7.87, 4.51], [9.58, 4.41, 3.79], [2.87, 3.1, 3.59], [4.66, 9.36, 0.77], [0.25, 14.2, 2.31], [6.98, 10.14, 3.98], [3.99, 0.41, 5.54], [7.52, 1.93, 0.71], [13.89, 10.63, 5.25], [9.63, 7.73, 8.95], [9.2, 3.95, 8.3], [8.79, 0.52, 4.16], [9.48, 11.93, 11.15], [2.66, 4.79, 1.99], [6.84, 13.06, 13.22], [2.36, 4.38, 8.35], [5.15, 2.19, 6.52], [11.78, 11.7, 8.81], [10.37, 0.48, 8.55], [6.19, 5.5, 6.2], [7.15, 1.03, 9.84], [6.95, 7.39, 14.18], [5.71, 13.58, 4.91], [0.16, 4.43, 13.39], [7.88, 10.96, 12.56], [11.79, 6.85, 12.52], [3.13, 6.53, 7.82], [8.25, 6.23, 12.55], [11.26, 3.33, 13.36], [7.01, 14.54, 7.8], [6.77, 5.84, 1.24], [2.79, 9.65, 9.71], [12.34, 9.2, 6.24], [10.73, 4.94, 1.77], [3.41, 3.21, 11.69], [0.46, 13.41, 12.21], [0.88, 13.47, 4.43], [7.95, 8.11, 3.27], [10.0, 11.53, 7.23], [13.04, 4.7, 2.27], [10.57, 8.86, 12.91], [13.6, 2.4, 8.3], [13.44, 8.13, 9.19], [5.98, 1.11, 13.87], [11.96, 13.86, 4.46], [11.66, 9.86, 2.03], [9.18, 12.64, 1.52], [2.65, 7.25, 13.16], [9.33, 7.17, 4.88], [10.03, 5.61, 9.86], [14.39, 11.16, 11.99], [5.56, 5.45, 9.91], [11.52, 1.28, 14.47], [2.48, 13.33, 9.07]], "Te": [[1.58, 1.68, 10.86], [6.17, 8.54, 7.51], [7.76, 12.12, 8.29], [14.6, 5.62, 6.0], [1.01, 11.22, 8.77], [14.06, 7.55, 11.6], [0.23, 2.15, 14.43], [9.83, 8.68, 0.66], [8.71, 11.99, 3.93], [1.54, 9.86, 5.88], [6.46, 0.65, 2.91], [6.83, 4.27, 11.88], [13.42, 8.1, 2.57], [12.86, 5.84, 8.11], [6.52, 12.75, 1.05], [12.22, 6.96, 4.87], [3.22, 1.69, 14.38], [14.49, 3.87, 10.72], [12.72, 1.6, 4.99], [0.42, 0.77, 6.19], [6.66, 3.42, 4.77], [11.32, 12.89, 12.64], [3.3, 11.01, 2.17], [4.7, 10.67, 8.26], [4.75, 4.39, 0.55], [3.13, 0.77, 2.29], [2.9, 13.21, 11.61]]}}, "density": {"method": "The volume that VASP's r²SCAN+rVV10 gave after the learned potential's quench.", "known_error": "It was about 4% under the measured density in 32 chalcogenide glasses and films.", "g_per_cm3": 4.73}, "thermal_conductivity": {"method": "Calculated by the harmonic theory of Allen and Feldman, in r²SCAN+rVV10 without spin, by our plane-wave PAW DFT code. That relaxed the cell's atoms again at its volume, to 0.003 eV/Å, and found its force constants by perturbation theory, at 300 eV and Γ. They were interpolated to 4×4×4 wavevectors, with the long-ranged forces of the Born charges. A mode's diffusivity sums its couplings to the others by the heat flux, and we gave that sum's delta function a Gaussian's standard deviation of 0.32 meV, which is four spacings of the lower half of the modes. The modes have Bose–Einstein statistics, and the structure is frozen at every temperature. Anharmonicity, the long free paths of sound waves, any electrons' heat and a film's interfaces are left out.", "known_error": "It usually reads low, and it failed its check on changes. For about 35 chalcogenide glasses and films at room temperature, it gave a median of about 0.75 of the measured value, and 0.6 to 1.15 for eight in ten. Most bulk selenides read about 0.7, as did Ge₂Sb₂Te₅, the best-measured film, while one laboratory's films and two Te-rich glasses mostly read high. It followed the changes among bulk Ge–Ga–Se glasses, but among like tellurides it did worse than assuming none. Other temperatures are unchecked, and many such glasses soften or crystallise below 600 K.", "cautions": ["Some of these results are doubtful; see the notes after them."], "at_300_k_w_per_m_k": 0.127, "along_x_y_and_z_at_300_k_w_per_m_k": [0.133, 0.12, 0.128], "by_temperature_w_per_m_k": {"100 K": 0.12, "150 K": 0.124, "200 K": 0.126, "250 K": 0.127, "300 K": 0.127, "400 K": 0.128, "500 K": 0.128, "600 K": 0.128}, "notes_on_the_results": {"cautions": ["In this cell, some interpolated modes away from Γ are imaginary, and are left out."]}}, "dielectric_response": {"method": "Perturbation theory in r²SCAN+rVV10 by our DFT code, on one shifted k-point, with the ions' part from the harmonic modes at Γ. One soft mode can dominate that part in a cell.", "known_error": "These weren't checked against measurements, and defect levels in a quenched cell's gap can inflate them. In 99 chalcogenide cells the electronic constant was a median 6% above that of a method in VASP, and the static one 9%. In this cell, the program warned that the k-points may be too few for this response.", "electronic_dielectric_constant": 12.4, "static_dielectric_constant": 28.6, "mean_born_charges_e": {"As": 1.77, "Se": -0.47, "Te": 0.89}}, "run_times": ["r²SCAN+rVV10 relaxation, perturbation theory with a field and Allen–Feldman sums in our DFT code (98 atoms): 927 s on 16 vCPUs (AMD EPYC)."]}